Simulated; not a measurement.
{"formula": "Zr2MnIr4Si3", "space_group": "P-4m2", "property": "Bader charges", "method": {"name": "r²SCAN, with Bader's analysis of the density", "program": "our DFT code", "known_error": "In our tests on over 100 crystals, our DFT code's and VASP's mean charges of an element differed by 0.01 e in the median, and by about 0.3 e at most, in perchlorates, where our DFT code's match a calculation with all the electrons."}, "notes": ["Sites are numbered by element in the order of the structure's list, and are given only where an element's atoms differ by 0.05 e or more.", "A Bader charge is not an oxidation state: in a salt it's usually smaller, and in an alloy it also counts how the atoms share the space.", "Our own script averages the atoms' charges, and gives any maximum of the density on a bond between two like atoms of a non-metal or metalloid to those atoms.", "Electrons between the atoms, as in an electride, count as an atom's unless the density has a maximum there.", "The values leave out spin–orbit coupling.", "The remaining notes are on the crystal's structure and ground state.", "r²SCAN can give a metal moments that are too large, or that the real one lacks, and can choose the wrong order."], "structure": {"cell": {"a": 4.006, "c": 9.878}, "sites": [["Zr", "2g", 0, 0.5, 0.2514], ["Mn", "1a", 0, 0, 0], ["Ir", "1c", 0.5, 0.5, 0.5], ["Ir", "1d", 0, 0, 0.5], ["Ir", "2g", 0, 0.5, 0.8636], ["Si", "1b", 0.5, 0.5, 0], ["Si", "2g", 0, 0.5, 0.6327]], "relaxed_in": "r²SCAN", "starting_structure": "a calculated one from the Alexandria database"}, "values": {"mean_charges_e": {"Zr": 1.82, "Mn": 0.72, "Ir": -2.07, "Si": 1.31}, "charges_of_unlike_sites_e": {"Ir1": -1.66, "Ir2": -1.66, "Ir3": -2.48, "Si1": 1.02, "Si2": 1.45}, "mean_basin_volumes_Å3": {"Zr": 14.1, "Mn": 10.5, "Ir": 22.9, "Si": 9.4}}, "ground_state": {"method": "r²SCAN", "program": "our DFT code", "energy_above_hull_meV_per_atom": 78, "magnetic_order": "antiferromagnetic"}, "run_times": {"this_property": ["Our DFT code, r²SCAN single point with Bader charges (20 atoms, 288 k-points, spin-polarised): 53 s on 16 vCPUs (AMD EPYC)."]}}